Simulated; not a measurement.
{"formula": "YbCd6", "space_group": "I23", "property": "a calculation that gave no result", "of": "relaxed structure and ground state", "method": {"name": "rVV10", "program": "VASP 6.6.1", "in_general": "The crystal is relaxed with density functional theory in VASP, a plane-wave PAW code, using rVV10, a nonlocal van der Waals functional, with spin. DFT starts from a learned potential's guess (PET-MAD or PET-OMat) where that lies near the starting structure, and from the starting structure too where the guess goes far. A few collinear magnetic orders are tried wherever a moment survives, and the relaxation keeps the starting symmetry unless such an order lowers it. All this is at 0 K, for perfectly ordered crystals, without zero-point energy, spin–orbit coupling or a Hubbard U. VASP gives the energies, forces and stresses, and our own optimiser moves the atoms and the cell, with the stress corrected for the finite cutoff.", "caveats": ["In the real crystal, the Cd₄ tetrahedron at the centre of each cluster takes several orientations at random. Here they all have the same idealised one, with corners on the threefold axes."]}, "notes": ["Its times may leave out other runs that it had begun."], "structure": {"relaxed_in": null, "starting_structure": "one of 1971 from the Crystallography Open Database, in which we moved one misplaced Cd site", "before_relaxation": {"space_group": "I23", "cell": {"a": 15.638}, "sites": [["Yb", "24f", 0, 0.1879, 0.3014], ["Cd", "24f", 0, 0.2305, 0.0914], ["Cd", "8c", 0.43, 0.43, 0.43], ["Cd", "24f", 0.201, 0.114, 0.3434], ["Cd", "8c", 0.1645, 0.1645, 0.1645], ["Cd", "24f", 0, 0.4055, 0.3488], ["Cd", "12d", 0.4065, 0, 0], ["Cd", "8c", 0.8355, 0.8355, 0.8355], ["Cd", "24f", 0.799, 0.886, 0.6566], ["Cd", "12e", 0.1956, 0, 0.5]]}}, "notes_on_the_results": {"notes": ["It was stopped before it finished."]}, "run_times": {"this_calculation": ["The learned potential PET-MAD, first guess at the structure, which DFT may not use (84 atoms): 17 s on 4 vCPUs (AMD EPYC).", "VASP, rVV10 single point (84 atoms, 2×2×2 k-mesh, spin-polarised, light settings): 7.1 h on 32 vCPUs (AMD EPYC).", "The learned potential PET-OMat, finite-difference Hessian to precondition DFT's relaxation (84 atoms): 16 s on 4 vCPUs (AMD EPYC).", "VASP, rVV10 relaxation, unfinished (84 atoms, 3×3×3 k-mesh): 10 h on 32 vCPUs (AMD EPYC).", "VASP, rVV10 single point, unfinished (84 atoms, 2×2×2 k-mesh, spin-polarised, light settings): 10 h on 32 vCPUs (AMD EPYC).", "Together these used 868 vCPU-hours."]}}